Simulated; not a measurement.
{"formula": "Ba2LaInO5", "space_group": "Cmc2_1", "property": "electric field gradients and quadrupole couplings", "method": {"name": "r²SCAN", "program": "dft", "known_error": "In our tests on 74 crystals, 83 quadrupole couplings of various elements lay typically 10% from the measured ones, and within 25% four times in five, though small ones can be far off."}, "notes": ["The gradients are for atoms at rest. Vzz is the tensor's principal value of largest size. A coupling is the size of eQVzz/h, for the isotope's tabulated quadrupole moment Q (Stone, IAEA, INDC(NDS)-0833, 2021). A site's number counts its element's sites in the structure's order.", "Spin–orbit coupling is left out, which can move the gradients at and beside In. In our tests it moved some heavy elements' by next to nothing, and Bi's in Bi₂Se₃ by over half.", "The remaining notes are on the crystal's structure and ground state.", "The gap in r²SCAN is typically 20 to 30% too narrow, by our tests."], "caution": "Some of these results are doubtful; see the notes after them.", "structure": {"cell": {"a": 3.704, "b": 14.863, "c": 11.48}, "sites": [["Ba", "4a", 0, 0.1029, 0], ["Ba", "4a", 0, 0.1366, 0.3992], ["La", "4a", 0, 0.2174, 0.6815], ["In", "4a", 0, 0.4775, 0.2341], ["O", "4a", 0, 0.0491, 0.6519], ["O", "4a", 0, 0.2786, 0.043], ["O", "4a", 0, 0.3267, 0.3053], ["O", "4a", 0, 0.3774, 0.6946], ["O", "4a", 0, 0.4903, 0.91]], "relaxed_in": "r²SCAN", "starting_structure": "a calculated one from the Alexandria database"}, "values": {"sites": {"Ba1": {"Vzz_1e21_V_per_m2": -12.1, "asymmetry": 0.41, "isotope": "137Ba", "quadrupole_coupling_size_MHz": 69.2, "highest_NQR_line_MHz": 35.6}, "Ba2": {"Vzz_1e21_V_per_m2": 9.58, "asymmetry": 0.18, "isotope": "137Ba", "quadrupole_coupling_size_MHz": 54.7, "highest_NQR_line_MHz": 27.5}, "La": {"Vzz_1e21_V_per_m2": 19.1, "asymmetry": 0.49, "isotope": "139La", "quadrupole_coupling_size_MHz": 94.9, "highest_NQR_line_MHz": 19.8}, "In": {"Vzz_1e21_V_per_m2": 4.1, "asymmetry": 0.61, "Vzz_axis": "towards a neighbouring O", "isotope": "115In", "quadrupole_coupling_size_MHz": 76.6, "highest_NQR_line_MHz": 12.4}, "O1": {"Vzz_1e21_V_per_m2": 6.98, "asymmetry": 0.91, "isotope": "17O", "quadrupole_coupling_size_MHz": 4.32, "highest_NQR_line_MHz": 1.16}, "O2": {"Vzz_1e21_V_per_m2": -0.55, "asymmetry": 0.65, "isotope": "17O", "quadrupole_coupling_size_MHz": 0.337, "highest_NQR_line_MHz": 0.095}, "O3": {"Vzz_1e21_V_per_m2": 4.78, "asymmetry": 0.06, "isotope": "17O", "quadrupole_coupling_size_MHz": 2.96, "highest_NQR_line_MHz": 0.887}, "O4": {"Vzz_1e21_V_per_m2": 2.71, "asymmetry": 0.26, "isotope": "17O", "quadrupole_coupling_size_MHz": 1.68, "highest_NQR_line_MHz": 0.496}, "O5": {"Vzz_1e21_V_per_m2": 6.88, "asymmetry": 0.29, "isotope": "17O", "quadrupole_coupling_size_MHz": 4.26, "highest_NQR_line_MHz": 1.26}}}, "ground_state": {"method": "r²SCAN", "program": "dft", "energy_above_hull_meV_per_atom": 53, "magnetic_order": "none"}, "notes_on_the_results": {"notes": ["By Löwdin's projections, In's p orbital along the axis of Vzz holds 0.42 electrons, and the two across it 0.41 each on average. These counts move charge from anions to cations, so they compare only between sites with like neighbours, and to about 0.03 electron. In our tests an imbalance of under 0.2 electron followed the gradient poorly.", "Where the asymmetry is near 1, Vzz's sign and axis say little."]}, "run_times": {"this_property": ["r²SCAN single point with electric field gradients (18 atoms, 144 k-points): 39 s on 4 vCPUs (AMD EPYC).", "r²SCAN single point (18 atoms, 144 k-points): 59 s on 4 vCPUs (AMD EPYC).", "Together these used 6.5 vCPU-minutes."]}}